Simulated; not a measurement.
{"formula": "Rb2NaGeAs2", "space_group": "Ibam", "property": "band gap", "method": {"name": "HSE06, without phonons or spin–orbit coupling", "program": "dft", "known_error": "In our tests HSE06 closed several narrow gaps, of up to 0.3 eV, and an optical one of 0.75 eV. A zero can also be false where the real crystal has a lower symmetry."}, "values": {"band_gap_eV": 0.0}, "structure": {"cell": {"a": 6.838, "b": 15.405, "c": 6.697}, "sites": [["Rb", "8j", 0.2359, 0.1736, 0], ["Na", "4a", 0, 0, 0.25], ["Ge", "4b", 0.5, 0, 0.25], ["As", "8j", 0.2108, 0.4074, 0]], "relaxed_in": "r²SCAN+rVV10", "starting_structure": "a calculated one from the Alexandria database"}, "ground_state": {"method": "r²SCAN+rVV10", "program": "dft", "energy_above_hull_meV_per_atom": 56, "band_gap_eV": 0.0, "magnetic_order": "none"}, "run_times": {"this_property": ["HSE06 single point with band energies (12 atoms, 48 k-points, bands at 3 k-points): 39 s on 16 vCPUs (Intel Xeon)."]}}